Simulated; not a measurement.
{"formula": "K2GeCl4F2", "space_group": "C2/m", "property": "band gap", "method": {"name": "HSE06, without phonons or spin–orbit coupling, but for the values that name the coupling", "program": "dft"}, "structure": {"cell": {"a": 11.123, "b": 6.87, "c": 6.834, "beta": 126.86}, "sites": [["K", "4i", 0.25, 0, 0.7931], ["Ge", "2a", 0, 0, 0], ["Cl", "8j", 0.0304, 0.237, 0.265], ["F", "4i", 0.1986, 0, 0.1437]], "relaxed_in": "r²SCAN", "starting_structure": "a calculated one, made by putting other elements into a structure from the Materials Project or the Crystallography Open Database and relaxing it with the learned potential PET-OMat"}, "values": {"band_gap_eV": 4.56, "gap_type": "direct", "valence_top_at": "Γ", "conduction_bottom_at": "Γ", "least_direct_gap_eV": 4.56, "band_gap_with_spin_orbit_eV": 4.56}, "ground_state": {"method": "r²SCAN", "program": "dft", "energy_above_hull_meV_per_atom": 25, "band_gap_eV": 3.63, "magnetic_order": "none"}, "notes_on_the_results": {"notes": ["Spin–orbit coupling doesn't change the gap in r²SCAN on this structure, and so is taken not to change HSE06's."], "on_the_method": {"known_error": "In our tests on ten ionic halides to which it gave 4 to 6 eV, HSE06 was 1.1 to 2.6 eV narrower than the measured band gap."}}, "run_times": {"this_property": ["HSE06 single point with band energies (9 atoms, 3×3×3 k-mesh, bands at 4 k-points): 9 s on 16 vCPUs (Intel Xeon).", "r²SCAN+SOC single point with band energies (9 atoms, 48 k-points, with a search for the band edges over many further k-points): 23 s on 16 vCPUs (Intel Xeon).", "Together these used 8.5 vCPU-minutes.", "Of these, the runs added for a study of the band edges with spin–orbit coupling (methods run: r²SCAN+SOC) used 6.1 vCPU-minutes.", "A calculation may also rest on runs that weren't added for it."]}}